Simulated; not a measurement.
{"formula": "CaAgAu2", "space_group": "P4/mmm", "property": "optical response and colour of a metal", "method": {"name": "r²SCAN", "program": "dft", "known_error": "In our tests on 21 metals, its reflectance near 633 nm missed the measured one by 4 percentage points in the median, but by 19 to 28 in copper, TiN and AuAl₂, and in an earlier test by 38 in VN."}, "notes": ["The spectrum is that of independent particles, without local fields or spin–orbit coupling. The free electrons' damping isn't calculated, but taken as 0.1 eV. The transitions between bands are smeared by 0.1 eV, and their lifetimes, which would smooth peaks and dips, are left out.", "A reflectance is a flat surface's at normal incidence, and the colour is that of its mirror reflection in daylight. They and ε are means over polarisations. The film is free-standing and has that mean ε, and the sunlight is AM1.5G. The sphere is far smaller than the wavelength, and a value for a range is a mean over photon energy.", "r²SCAN puts the filled d bands of Ag and Au too high, so any transitions from them begin too low, in a true metal by some tenths of an eV.", "The lowest plasmon is taken as the first energy at which ε₁ rises through zero with an ε₂ under 2, or under 5 if that zero is sharp. The strongest peak of energy loss can lie far higher. Over 8 eV ε₁ often grazes zero, so the plasmon can be many eV wide, and another zero could have counted. Its energy hasn't been tested against measurement."], "values": {"unscreened_plasma_energy_of_free_electrons_eV": 5.92, "least_unscreened_plasma_energy_over_polarisations_eV": 5.73, "polarisation_of_plasmon_and_onset": "none, as they are those of the mean ε", "lowest_plasmon_eV": 9.75, "interband_onset_eV": null, "reflectance_percent": {"450 nm": 49, "550 nm": 67, "633 nm": 70, "650 nm": 70}, "permittivity_at_633_nm": {"ε1": -12, "ε2": 12}, "interband_ε2": {"0.5 eV": 22, "0.75 eV": 33, "1 eV": 36, "1.25 eV": 23, "1.5 eV": 20, "2 eV": 11, "3 eV": 5.5, "5 eV": 4.6}, "plasmonic_quality_−ε1/ε2_at_633_nm": 1.0, "colour_CIELAB": {"L*": 85, "a*": -3, "b*": 14, "C*": 15}, "sunlight_absorbed_by_an_opaque_piece_percent": 33, "daylight_through_a_10_nm_film_percent": 40, "width_of_hyperbolic_range_eV": 0.0, "absorption_of_a_small_sphere_in_water_um2_per_um3": {"400 to 700 nm": 30, "700 to 1350 nm": 5.1}, "mean_interband_ε2_from_800_to_2500_nm": 28}, "structure": {"cell": {"a": 3.589, "c": 6.312}, "sites": [["Ca", "1a", 0, 0, 0], ["Ag", "1b", 0, 0, 0.5], ["Au", "2h", 0.5, 0.5, 0.2738]], "relaxed_in": "r²SCAN", "starting_structure": "a calculated one from the Alexandria database"}, "ground_state": {"method": "r²SCAN", "program": "dft", "energy_above_hull_meV_per_atom": 81, "magnetic_order": "none"}, "notes_on_the_results": {"notes": ["The free electrons' plasma energy is 5.92 eV (5.7 across c and 6.3 along c). The mean ε₁ first rises through zero at 5.33 eV, but with an ε₂ of 4.2 that is too damped to count as a plasmon. With such a loss a zero counts only if its width is under a fifth of its energy, and this one's width is more than that energy. The lowest zero that is sharp, or has little loss, is the plasmon at 9.75 eV.", "Up to 8 eV, the mean ε₂ of the transitions between bands has a local peak of 37 at 0.9 eV. It is already over 1 at 0.3 eV, the lowest energy that is looked at, so no onset is given. A clear window, in which it stays under 1 just above the plasmon, is looked for only where the plasmon lies under 5 eV.", "At 633 nm, by axis, ε is −8.6 + 13i across c and −18 + 9.7i along c. Depending on the polarisation, it reflects 63% across c and 82% along c, a contrast of 19 points.", "The absorption of a small sphere of it in water has no strong, clear peak between 0.5 and 5 eV, but rises to 77 μm² per μm³ by 5 eV. The sphere's plasmon needs ε₁ near −3.5 and a small ε₂.", "From 6.52 eV to 7.51 eV, ε₁ is negative for one polarisation and positive for another, and that is the widest of several such stretches. But to count as hyperbolic it has to be larger in size than ε₂ in both, and no such range is 0.05 eV wide. Within that stretch it comes nearest at 6.93 eV, where ε is −1.6 + 3.8i across c and 1.7 + 4.1i along c."]}, "run_times": {"this_property": ["r²SCAN single point with independent-particle optics (4 atoms, 720 k-points, 180-point k-mesh for the optics, 64 bands, k·p interpolation between the k-points): 30 s on 4 vCPUs (Intel Xeon)."]}}